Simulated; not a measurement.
{"formula": "BaPd6Si4", "space_group": "P-6m2", "property": "relaxed structure and formation energy", "method": {"name": "r²SCAN", "program": "dft", "known_error": "On alloys and other crystals with few anions or none in our tests, it missed measured formation enthalpies by 0.05 eV per atom and volumes by 1.5% on average. Its competing phases and elements may have used any of our builds. Put on one zero, their energies agreed within 0.13 meV per atom in nine of ten, but about one magnetic run in fifty ended in another state."}, "notes": ["A learned potential took the relaxation's first steps, and DFT finished it. No distortion of lower symmetry was looked for, except any that an order of spins or orbitals brings, so the crystal may be unstable against one.", "The hull is built from a list of measured and predicted phases of these elements, in the same method. Most of those were relaxed by a learned potential and then loosely by DFT, which in a few left the potential's cell as it was.", "In our tests the cohesive energies of 22 transition metals missed by 0.4 eV per atom on average, and a compound carries its elements' errors in proportion.", "The states at the Fermi level are averaged over about 0.1 eV.", "A label such as Pd1 counts that element's sites, in the structure's order.", "The formation energy is relative to bcc Ba, fcc Pd (ferromagnetic in r²SCAN, unlike the real metal; the moments lower that metal by about 10 meV per Pd atom) and diamond Si.", "Our list of phases has no other structure of this formula, so none was compared."], "structure": {"cell": {"a": 7.107, "c": 4.081}, "sites": [["Ba", "1a", 0, 0, 0], ["Pd", "3j", 0.5327, 0.4673, 0], ["Pd", "3k", 0.2031, 0.7969, 0.5], ["Si", "1c", "1/3", "2/3", 0], ["Si", "3k", 0.792, 0.208, 0.5]], "relaxed_in": "r²SCAN", "before_relaxation": {"source": "a calculated one from the Alexandria database", "space_group": "P-6m2", "cell": {"a": 7.164, "c": 4.11}, "sites": [["Ba", "1a", 0, 0, 0], ["Pd", "3j", 0.533, 0.467, 0], ["Pd", "3k", 0.2025, 0.7975, 0.5], ["Si", "1c", "1/3", "2/3", 0], ["Si", "3k", 0.7925, 0.2075, 0.5]]}}, "values": {"formation_energy_eV_per_atom": -0.654, "energy_above_hull_meV_per_atom": 69, "cohesive_energy_eV_per_atom": 4.77, "band_gap_eV": 0.0, "states_at_fermi_level_per_eV_per_atom": 0.35, "unenhanced_sommerfeld_coefficient_mJ_per_K2_per_mol_of_atoms": 0.82, "density_g_per_cm3": 8.26, "volume_Å3_per_atom": 16.23, "magnetic_order": "none", "dimensions_of_bonding": 3, "is_polar": false, "nearest_neighbours_Å": {"Pd–Si": 2.45, "Ba–Pd": 3.23}, "neighbours": {"Ba": "12 Pd (6 at 3.23 and 6 at 3.58 Å) and 6 Si at 3.27 Å", "Pd1": "5 Si (1 at 2.45 and 4 at 2.59 Å), 6 Pd (2 at 2.86 and 4 at 2.97 Å) and 2 Ba at 3.58 Å", "Pd2": "4 Si (2 at 2.53 and 2 at 2.59 Å), 6 Pd (2 at 2.78 and 4 at 2.97 Å) and 2 Ba at 3.23 Å", "Si1": "9 Pd (3 at 2.45 and 6 at 2.59 Å)", "Si2": "6 Pd (2 at 2.53 and 4 at 2.59 Å), 2 Si at 2.67 Å and 2 Ba at 3.27 Å"}, "lowest_mixture_of_other_formulas": [{"formula": "Pd2Si", "space_group": "P-62m", "share_of_atoms": 0.545, "formation_energy_eV_per_atom": -0.683, "structure_is_from": "the Materials Project"}, {"formula": "BaPd2Si2", "space_group": "C2/c", "share_of_atoms": 0.455, "formation_energy_eV_per_atom": -0.771, "structure_is_by_analogy": true}], "energy_above_that_mixture_meV_per_atom": 69}, "notes_on_the_results": {"notes": ["No lower state came from starting with parallel spins."]}, "run_times": {"relaxation_and_ground_state": ["The learned potential PET-MAD, first guess at the structure, which DFT may not use (11 atoms): 14 s on 4 vCPUs (AMD EPYC).", "r²SCAN single point, 5 runs (11 atoms): from 12 s (225 k-points, spin-polarised, light settings) to 42 s (588 k-points) on 4 vCPUs, summing to 2.1 min.", "r²SCAN relaxation (11 atoms, 243 k-points, 6 steps): 42 s on 4 vCPUs (Intel Xeon).", "r²SCAN single point with band energies (11 atoms, 360 k-points, bands at 134 k-points): 17 s on 16 vCPUs (Intel Xeon).", "Together these used 17 vCPU-minutes."]}}